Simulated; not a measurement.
{"formula": "Cs3Bi2I6Cl3", "space_group": "P-3m1", "property": "the gap in a hybrid that is tuned to an exact condition in this crystal", "method": {"name": "an optimally tuned hybrid, starting from the crystal as relaxed in r²SCAN+rVV10", "program": "Our DFT code; Quantum ESPRESSO 7.5 and the patched development version 8.0dev_s227 for the tuning; Wannier90 4.0.3", "run_in": "an optimally tuned hybrid with spin–orbit coupling", "in_general": "It is a PBE-based variant of Wing et al.'s hybrid (arXiv:2012.03278). Exact exchange has a share 1/ε∞ at long range. At short range it is tuned until removing an electron from a valence Wannier function costs its level's depth. Elements beyond Ni bring spin–orbit coupling. On 16 simple solids' measured cells, ours missed measured gaps by 0.13 eV on average, 0.4 at worst, allowing for omitted zero-point motion. Quantum ESPRESSO gives the energies, Wannier90 the function, pydefect the images' term and our DFT code the bands. Our own scripts find the share and the function's level and spread, and take spin–orbit coupling and off-mesh edges from a simpler hybrid.", "caveats": ["With r²SCAN's permittivity in place of a hybrid's, this version's gaps lay 0.1 eV under the published method's on average in 16 solids, and 0.3 eV under at most."]}, "notes": ["The crystal as relaxed in r²SCAN+rVV10 was calculated, with no atom moved, in a hybrid based on PBE whose share of exact exchange changes smoothly with the distance between electrons, from one value to another, and is half-way at 1.3 Å. That distance, set by a range parameter of 0.2 per bohr, is held fixed. Quantum ESPRESSO and Wannier90 tuned the share, and our DFT code gave the bands.", "None of the solids behind this hybrid's stated error has an element beyond Ba, so its error here may be larger."], "values": {"band_gap_by_the_optimally_tuned_hybrid_in_eV": 2.67, "excess_of_the_least_direct_gap_over_the_band_gap_by_the_optimally_tuned_hybrid_in_eV": 0.16, "tuned_share_of_exact_exchange_at_short_range_in_%": 42, "spread_of_the_Wannier_function_that_it's_tuned_on_in_Å²": 2.98}, "structure": {"cell": {"a": 8.231, "c": 9.941}, "sites": [["Cs", "1a", 0, 0, 0], ["Cs", "2d", "1/3", "2/3", 0.3148], ["Bi", "2d", "1/3", "2/3", 0.8353], ["I", "6i", 0.163, 0.837, 0.67], ["Cl", "3e", 0.5, 0, 0]], "relaxed_in": "r²SCAN+rVV10", "starting_structure": "a calculated one, made by putting other elements into a structure from the Materials Project or the Crystallography Open Database and relaxing it with the learned potential PET-OMat"}, "notes_on_the_results": {"notes": ["At long range the share is 23.2%, the inverse of the electronic permittivity, which by perturbation theory in r²SCAN is 4.31, the mean of the principal values 4.13, 4.39 and 4.39.", "The share at short range was tuned on a Wannier function of the topmost isolated valence bands (24 per formula unit). Of the functions nearest to I, which make up 99% of the levels near the valence top, it had the highest mean level in a first trial. Its centre is at I, and its spread is 2.98 Å².", "In exact theory, taking an electron out of the highest filled level costs just that level's depth. A solid's bands are too spread out to show whether a hybrid obeys this, so it is asked of the function. In a cell of 42 atoms, with 0.40 eV added for the hole's periodic images, taking the electron out cost 0.23 eV more than the depth at a share of 29%, and within 0.01 eV of the depth at a share of 42%. A straight line through those gives the tuned share, 42.0%. An error of a tenth in the images' term would move that by 2.2 points.", "Band gap in the tuned hybrid, with spin–orbit coupling: 2.67 eV, indirect, from a point near k = (0.08, 0, 0) to A. The least direct gap is 2.83 eV, at Γ. Without the coupling the band gap is 3.51 eV. The change that the coupling makes was found on a coarser k-mesh. Here k is in the reciprocal axes of the conventional cell."]}, "run_times": {"this_calculation": ["Our DFT code, r²SCAN DFPT permittivity and Born charges with their ground state (14 atoms, 36 k-points, further k-points of its own for the field's response): 61 s on 16 vCPUs (Intel Xeon).", "pydefect, image-charge correction: 2 s on 4 vCPUs (AMD EPYC).", "Our DFT code, PBE-based global hybrid single point with band energies, 2 runs (14 atoms): 1.9 min (18 k-points, bands at 4 k-points) and 1.9 min (9 k-points, bands at 6 k-points) on 16 vCPUs (AMD EPYC).", "Our DFT code, range-separated hybrid single point, 2 runs (14 atoms): 64 s (18 k-points) and 65 s (9 k-points) on 16 vCPUs.", "Our DFT code, r²SCAN+SOC single point with band energies (14 atoms, 18 k-points, with a search for the band edges over many further k-points): 19 s on 16 vCPUs (Intel Xeon).", "Our DFT code, PBE-based global hybrid+SOC single point with band energies (14 atoms, 9 k-points, bands at 3 k-points): 6.2 min on 32 vCPUs (Intel Xeon)."]}}